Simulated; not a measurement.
{"series": "Knocking Cl, kicked with any ligands of its own, off Si(100)-(2×1), with one H on each dimer atom, along the normal, after a modification (4 in the cell, or 3.4 per nm²)", "what_changes": "the modifier, and with it the site", "about": "These values are gathered from the members' own records, and the series may have further members that aren't given here. A pair of members is compared in the methods that have both. The methods disagree on it if two put it in opposite orders, each by more than any stated margin, and it's otherwise too close to tell if one is within that margin. Signs are counted likewise. A percentage is null where the mean size is within the margin. Agreement between methods doesn't show that they're right.", "quantities": [{"quantity": "the least kick that takes it off, in eV", "methods_and_checks": ["Molecular dynamics in r²SCAN in VASP, on few k-points, with each threshold found to within 3%. Where surfaces are compared, each has one site, chosen for its few bonds to the host, and beside a foreign atom if any is. It needn't be the easiest site. A group's atoms all get the same velocity, and the threshold for a recoil of just one of them could be quite different. A sample was searched again in other functionals. Three thresholds in r²SCAN were checked against electron-beam damage. A threshold's largest part is the energy to free an atom, which was checked by 24 elements' cohesive energies, without zero-point or spin–orbit terms. In r²SCAN those are a mean of 0.36 eV (6%) off, and the differences between elements 0.51 eV (25%), of which 94% have the right sign. The three thresholds meet the marks that were set beforehand, but those differences miss theirs, of 20%, so a comparison between elemental solids is rough."], "members": [{"member": "H replaced by Cl: Cl from atom 73, with 1 bond to Si", "r²SCAN": 4.97}, {"member": "added HCl: Cl from atom 61, with 1 bond to Si", "note": "Cl₃Si leaves.", "r²SCAN": 4.64}]}, {"quantity": "the frozen removal energy, in eV", "methods_and_checks": ["In VASP, on few k-points. The energy to take the kicked atoms far away with every atom frozen, theirs and the slab's, as single points on the r²SCAN structure. The slab and the free atoms are each neutral, and each the lowest that a few starting spins led to. The other methods start from r²SCAN's electronic states, and only rVV10 has long-range dispersion. Nothing relaxes, so it's more than a desorption energy. It can't be measured."], "members": [{"member": "H replaced by Cl: Cl from atom 73, with 1 bond to Si", "r²SCAN": 4.12, "r²SCAN+rVV10": 4.22, "PBEsol": 4.38, "RPBE": 3.87, "HSE06": 4.12}, {"member": "added HCl: Cl from atom 61, with 1 bond to Si", "r²SCAN": 4.45, "r²SCAN+rVV10": 4.54, "PBEsol": 4.71, "RPBE": 4.19, "HSE06": 4.46}], "agreement": {"margin": 0.1, "all methods": {"on_each_member's_sign": {"agree": 2, "disagree": 0}, "on_each_pair's_order": {"agree": 1, "disagree": 0}}, "r²SCAN+rVV10 against r²SCAN": {"on_each_member's_sign": {"agree": 2, "disagree": 0}, "on_each_pair's_order": {"agree": 1, "disagree": 0}, "mean_difference": 0.095, "mean_absolute_difference_as_percent_of_the_mean_size": 2.2, "mean_absolute_difference_in_changes_between_members_as_percent_of_their_mean_size": 3.0}, "PBEsol against r²SCAN": {"on_each_member's_sign": {"agree": 2, "disagree": 0}, "on_each_pair's_order": {"agree": 1, "disagree": 0}, "mean_difference": 0.26, "mean_absolute_difference_as_percent_of_the_mean_size": 6.1, "mean_absolute_difference_in_changes_between_members_as_percent_of_their_mean_size": 0.0}, "RPBE against r²SCAN": {"on_each_member's_sign": {"agree": 2, "disagree": 0}, "on_each_pair's_order": {"agree": 1, "disagree": 0}, "mean_difference": -0.255, "mean_absolute_difference_as_percent_of_the_mean_size": 6.0, "mean_absolute_difference_in_changes_between_members_as_percent_of_their_mean_size": 3.0}, "HSE06 against r²SCAN": {"on_each_member's_sign": {"agree": 2, "disagree": 0}, "on_each_pair's_order": {"agree": 1, "disagree": 0}, "mean_difference": 0.005, "mean_absolute_difference_as_percent_of_the_mean_size": 0.1, "mean_absolute_difference_in_changes_between_members_as_percent_of_their_mean_size": 3.0}}}]}